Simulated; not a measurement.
{"material": "amorphous Al₀.₅Hf₀.₅O₁.₂₇N₀.₃₂ on InSb", "family": "amorphous insulators on silicon, germanium and other cubic channels", "design": {"channel": "InSb", "host": "Al", "guest": "Hf", "share": 0.5, "nitrogen": 0.2}, "what": "one cell of amorphous Al₀.₅Hf₀.₅O₁.₂₇N₀.₃₂", "formula": "Al22Hf22N14O56", "method": "Quenched from the melt with the learned potential PET-MAD, which also gave the vibrations, and relaxed with its cell in r²SCAN (our DFT code). The gap with vibrations is from one snapshot, so its difference from the gap at rest is noisy. A gap is at Γ. It passes over one filled level for every 20 anions, and up to as many empty ones that are spread over fewer than ten atoms. The optical permittivity is from r²SCAN in VASP.", "check_against_measurements": {"summary": "This method failed its check, against internal photoemission from one group on 12 channels and photoemission from seven groups on silicon. Between channels, a change in the insulator's conduction edge over the channel's valence edge was 0.68 eV off (root mean square), where 0.5 was allowed and predicting no change gives 0.70. A change of insulator was 0.69 eV off for electrons, against 0.64, and 0.87 for holes, against 0.92. Without silica, both were about twice as far off as predicting no change. Against internal photoemission, the conduction edges of insulators other than silica lay 0.5 eV too low on silicon, on average, and 0.5 eV too high on germanium. Barriers for holes were 0.7 eV too high on average, and Al₂O₃'s and HfO₂'s on silicon 0.9 to 2.3 eV too high. Nine of the alloy channels weren't compared, SiGe among them. The channel's gap, which the barrier for electrons subtracts, is unchecked, as are the density, the permittivity and the bonds.", "properties": {}}, "caveats": ["By our own rule, a cell is partly crystallised if its cations' strongest Bragg peak is over half a perfect crystal's. Glassy ones have 0.15 to 0.4 of it, and some lie between.", "The hybrid's gaps of these glasses can miss those of real films by about 2 eV either way. Silica's is 9.9 eV against a measured 8.9 (Afanas'ev and Stesmans, 2000)."], "quench_ps": 14.1, "partly_crystallised": false, "density_g_cm3": 6.405, "optical_permittivity_zz": 3.834, "gap_ev": {"r2scan": 4.128, "hse06": 5.019, "dielectric_dependent_pbe0": 5.853, "dielectric_dependent_pbe0_with_vibrations": 5.443}, "cations": {"Al": {"anions_around": 4.182, "median_bond_angstrom": 1.807}, "Hf": {"anions_around": 5.864, "median_bond_angstrom": 2.123}}, "largest_force_left_ev_angstrom": 0.024, "structure_from_learned_potential": {"lattice_angstrom": [[11.332, 0.0, 0.0], [0.0, 11.332, 0.0], [0.0, 0.0, 11.332]], "sites_fractional": [["O", 0.4488, 0.0048, 0.1511], ["O", 0.0665, 0.3784, 0.7015], ["O", 0.0451, 0.9608, 0.8495], ["Al", 0.0742, 0.4689, 0.566], ["O", 0.8104, 0.4339, 0.8493], ["Hf", 0.2892, 0.0995, 0.7955], ["Al", 0.7442, 0.5047, 0.9776], ["O", 0.9965, 0.0611, 0.0615], ["Hf", 0.2498, 0.0956, 0.5046], ["Hf", 0.5503, 0.8906, 0.236], ["O", 0.4198, 0.2194, 0.7738], ["O", 0.4972, 0.4974, 0.7626], ["N", 0.1327, 0.1842, 0.8281], ["N", 0.723, 0.5979, 0.6967], ["O", 0.4787, 0.8729, 0.3948], ["Hf", 0.7381, 0.9976, 0.7393], ["Al", 0.7997, 0.2802, 0.8075], ["Hf", 0.305, 0.8224, 0.6683], ["O", 0.062, 0.6344, 0.1474], ["Hf", 0.7717, 0.7883, 0.0781], ["O", 0.4713, 0.362, 0.016], ["Al", 0.7882, 0.0902, 0.3179], ["Al", 0.151, 0.835, 0.8857], ["Al", 0.9877, 0.4767, 0.3434], ["O", 0.1848, 0.9855, 0.3798], ["N", 0.0441, 0.1795, 0.2585], ["O", 0.3691, 0.4065, 0.3524], ["O", 0.4214, 0.1551, 0.4268], ["Al", 0.996, 0.6296, 0.0084], ["O", 0.6826, 0.9421, 0.1207], ["N", 0.8415, 0.1335, 0.8622], ["O", 0.1179, 0.5315, 0.411], ["Al", 0.3441, 0.2556, 0.3365], ["O", 0.8528, 0.983, 0.6154], ["N", 0.0602, 0.1301, 0.5449], ["O", 0.8022, 0.3176, 0.654], ["Hf", 0.3593, 0.3756, 0.6767], ["O", 0.8025, 0.1495, 0.1721], ["Al", 0.0959, 0.2276, 0.6736], ["N", 0.2742, 0.746, 0.5051], ["O", 0.2537, 0.2334, 0.6359], ["Al", 0.4376, 0.1499, 0.0868], ["N", 0.9737, 0.5975, 0.6125], ["O", 0.0264, 0.7761, 0.9646], ["O", 0.8948, 0.8156, 0.1919], ["Hf", 0.3592, 0.9081, 0.0173], ["Al", 0.5621, 0.1661, 0.7772], ["Al", 0.4421, 0.4744, 0.9118], ["Al", 0.9321, 0.8598, 0.8758], ["N", 0.6138, 0.0863, 0.646], ["O", 0.3969, 0.5691, 0.0354], ["O", 0.6016, 0.5767, 0.9522], ["Hf", 0.224, 0.7313, 0.1573], ["O", 0.0411, 0.8555, 0.5312], ["Al", 0.5048, 0.6818, 0.057], ["Hf", 0.9401, 0.2634, 0.1408], ["O", 0.9183, 0.0052, 0.3598], ["O", 0.4978, 0.7864, 0.9375], ["O", 0.9958, 0.2846, 0.9768], ["Hf", 0.5527, 0.4427, 0.4015], ["O", 0.4672, 0.7459, 0.6749], ["O", 0.2108, 0.2473, 0.4047], ["O", 0.2087, 0.9211, 0.1296], ["O", 0.0395, 0.5329, 0.8942], ["Hf", 0.8908, 0.581, 0.7795], ["Al", 0.9797, 0.7094, 0.2603], ["O", 0.1525, 0.7626, 0.7415], ["O", 0.6224, 0.7275, 0.1574], ["O", 0.61, 0.0611, 0.8829], ["O", 0.9151, 0.7653, 0.7557], ["O", 0.1094, 0.7856, 0.2997], ["Hf", 0.6512, 0.43, 0.6735], ["O", 0.6408, 0.297, 0.8044], ["Al", 0.056, 0.2333, 0.4104], ["O", 0.2494, 0.4794, 0.5823], ["Hf", 0.5273, 0.7489, 0.5009], ["N", 0.9722, 0.3651, 0.4623], ["O", 0.9046, 0.6148, 0.3562], ["Hf", 0.5932, 0.1102, 0.473], ["O", 0.6988, 0.7462, 0.4776], ["O", 0.3018, 0.4242, 0.8393], ["O", 0.6747, 0.8365, 0.7564], ["Hf", 0.3525, 0.4359, 0.1527], ["N", 0.4804, 0.5961, 0.4356], ["Hf", 0.7281, 0.0771, 0.0145], ["O", 0.2472, 0.7535, 0.9849], ["N", 0.734, 0.2077, 0.4208], ["Al", 0.602, 0.3361, 0.1038], ["O", 0.7415, 0.3799, 0.0649], ["Hf", 0.132, 0.3759, 0.903], ["O", 0.9525, 0.4196, 0.2087], ["O", 0.8043, 0.9087, 0.9423], ["O", 0.2115, 0.4007, 0.0594], ["O", 0.5905, 0.1823, 0.0854], ["O", 0.2838, 0.9179, 0.8498], ["Al", 0.8167, 0.3235, 0.4975], ["Al", 0.0053, 0.1124, 0.9096], ["Hf", 0.2919, 0.5744, 0.4288], ["Al", 0.9641, 0.9995, 0.5145], ["O", 0.5103, 0.3651, 0.5692], ["Al", 0.1659, 0.8399, 0.4331], ["O", 0.5544, 0.4183, 0.2259], ["N", 0.8352, 0.6387, 0.9808], ["Hf", 0.0586, 0.0092, 0.2174], ["O", 0.408, 0.7818, 0.1517], ["O", 0.358, 0.0892, 0.9678], ["O", 0.6576, 0.0014, 0.3434], ["Hf", 0.5904, 0.699, 0.7971], ["Al", 0.0275, 0.7496, 0.6466], ["O", 0.3643, 0.2448, 0.1859], ["N", 0.3073, 0.9936, 0.6369], ["Hf", 0.804, 0.6157, 0.5143], ["N", 0.7175, 0.4615, 0.4872], ["O", 0.2901, 0.5896, 0.245]]}, "structure_after_r2scan": {"lattice_angstrom": [[11.429, 0.25, -0.008], [0.25, 11.264, -0.161], [-0.008, -0.161, 11.31]], "sites_fractional": [["O", 0.4439, 0.0066, 0.1521], ["O", 0.0659, 0.3805, 0.6999], ["O", 0.044, 0.9587, 0.852], ["Al", 0.0737, 0.4694, 0.5646], ["O", 0.8194, 0.431, 0.8517], ["Hf", 0.2952, 0.0995, 0.793], ["Al", 0.7499, 0.5053, 0.9785], ["O", 0.9973, 0.0623, 0.0621], ["Hf", 0.2569, 0.0923, 0.5007], ["Hf", 0.5484, 0.8928, 0.2366], ["O", 0.4222, 0.2203, 0.7714], ["O", 0.4932, 0.4959, 0.7653], ["N", 0.1347, 0.1801, 0.825], ["N", 0.7233, 0.5947, 0.6997], ["O", 0.477, 0.8818, 0.3953], ["Hf", 0.741, 0.9933, 0.7401], ["Al", 0.8009, 0.2788, 0.8061], ["Hf", 0.3005, 0.821, 0.6712], ["O", 0.065, 0.6337, 0.1474], ["Hf", 0.7667, 0.7868, 0.0782], ["O", 0.4715, 0.3589, 0.0094], ["Al", 0.7875, 0.088, 0.3182], ["Al", 0.1514, 0.8333, 0.8855], ["Al", 0.9855, 0.4772, 0.3428], ["O", 0.1876, 0.9823, 0.38], ["N", 0.0437, 0.1794, 0.2595], ["O", 0.3694, 0.4047, 0.3543], ["O", 0.4216, 0.1531, 0.4253], ["Al", 0.9984, 0.6314, 0.0094], ["O", 0.6743, 0.9443, 0.118], ["N", 0.8446, 0.1335, 0.865], ["O", 0.1162, 0.5289, 0.4083], ["Al", 0.3421, 0.2548, 0.3361], ["O", 0.8564, 0.9834, 0.6159], ["N", 0.0632, 0.1309, 0.5433], ["O", 0.8025, 0.3165, 0.6523], ["Hf", 0.3591, 0.3724, 0.672], ["O", 0.8038, 0.1471, 0.1747], ["Al", 0.0988, 0.2276, 0.6728], ["N", 0.2796, 0.7468, 0.5027], ["O", 0.2553, 0.2312, 0.6359], ["Al", 0.4411, 0.1488, 0.0856], ["N", 0.9702, 0.6001, 0.6116], ["O", 0.031, 0.7754, 0.9668], ["O", 0.8872, 0.8111, 0.1926], ["Hf", 0.3577, 0.9079, 0.0175], ["Al", 0.566, 0.1707, 0.7773], ["Al", 0.4298, 0.4693, 0.9079], ["Al", 0.9347, 0.8616, 0.8823], ["N", 0.6178, 0.0849, 0.6454], ["O", 0.4011, 0.5692, 0.0344], ["O", 0.6116, 0.5879, 0.9548], ["Hf", 0.2243, 0.7331, 0.1543], ["O", 0.0448, 0.8559, 0.5342], ["Al", 0.507, 0.6805, 0.0575], ["Hf", 0.9381, 0.26, 0.1403], ["O", 0.9208, 0.0062, 0.3613], ["O", 0.4947, 0.7905, 0.9426], ["O", 0.0056, 0.2822, 0.9811], ["Hf", 0.5527, 0.4393, 0.3998], ["O", 0.4642, 0.7458, 0.6774], ["O", 0.2106, 0.2468, 0.4049], ["O", 0.2066, 0.922, 0.1309], ["O", 0.0426, 0.5328, 0.8933], ["Hf", 0.8924, 0.5785, 0.7791], ["Al", 0.9796, 0.7095, 0.2624], ["O", 0.1504, 0.7599, 0.7395], ["O", 0.6219, 0.7287, 0.1605], ["O", 0.6168, 0.0677, 0.8812], ["O", 0.9125, 0.7675, 0.7602], ["O", 0.1052, 0.7901, 0.2983], ["Hf", 0.6489, 0.4297, 0.6722], ["O", 0.6433, 0.3004, 0.8025], ["Al", 0.0576, 0.233, 0.4115], ["O", 0.2464, 0.478, 0.5807], ["Hf", 0.5124, 0.7513, 0.4995], ["N", 0.9697, 0.3682, 0.4613], ["O", 0.9032, 0.6195, 0.3586], ["Hf", 0.5948, 0.1122, 0.4739], ["O", 0.6838, 0.7453, 0.4855], ["O", 0.297, 0.4233, 0.8339], ["O", 0.6712, 0.8369, 0.7617], ["Hf", 0.3556, 0.437, 0.153], ["N", 0.4759, 0.5941, 0.4336], ["Hf", 0.7306, 0.0758, 0.0165], ["O", 0.2503, 0.7529, 0.9823], ["N", 0.731, 0.2087, 0.4225], ["Al", 0.6016, 0.3373, 0.0973], ["O", 0.7398, 0.3787, 0.062], ["Hf", 0.1327, 0.3745, 0.9041], ["O", 0.9484, 0.4191, 0.2076], ["O", 0.8049, 0.9087, 0.947], ["O", 0.218, 0.4043, 0.0551], ["O", 0.5908, 0.182, 0.0905], ["O", 0.2791, 0.9185, 0.8494], ["Al", 0.817, 0.3243, 0.4962], ["Al", 0.0084, 0.1138, 0.9101], ["Hf", 0.2887, 0.5709, 0.4276], ["Al", 0.9668, 0.0026, 0.5163], ["O", 0.5115, 0.361, 0.5656], ["Al", 0.1657, 0.8395, 0.4331], ["O", 0.5492, 0.4203, 0.2212], ["N", 0.8398, 0.6382, 0.9803], ["Hf", 0.0583, 0.0077, 0.2184], ["O", 0.4056, 0.7817, 0.1536], ["O", 0.365, 0.0878, 0.9641], ["O", 0.6607, 0.0, 0.3427], ["Hf", 0.5896, 0.7016, 0.7992], ["Al", 0.0226, 0.7514, 0.6484], ["O", 0.3649, 0.247, 0.1846], ["N", 0.3102, 0.9914, 0.6359], ["Hf", 0.7968, 0.6165, 0.5162], ["N", 0.7141, 0.4629, 0.4868], ["O", 0.2892, 0.5908, 0.2451]]}, "run_times": ["r²SCAN and HSE06 on the channel's crystal in our DFT code (8 atoms): 59 s on 16 vCPUs (AMD EPYC).", "melt, quench and vibrations of the glass with PET-MAD, 6 runs (114 atoms): 3,104 to 4,281 s each on 4 vCPUs (AMD EPYC).", "r²SCAN relaxation of the glass in our DFT code, 6 runs (114 atoms): 205 to 747 s each on 16 vCPUs (Intel Xeon).", "levels of the glass in our DFT code, once with HSE06 and twice with dielectric-dependent PBE0, 6 runs (114 atoms): 409 to 640 s each on 16 vCPUs (AMD EPYC).", "melt and quench of the insulator on the channel with PET-MAD, 10 runs (296 atoms): 1,260 to 3,901 s each on 16 vCPUs (AMD EPYC).", "r²SCAN relaxation of the stack in our DFT code, 10 runs (296 atoms): 622 to 1,046 s each on 16 vCPUs (AMD EPYC, Intel Xeon)."]}